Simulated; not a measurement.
{"fragment": "OSiO", "formula": "SiO2", "face": "tetragonal WSi₂(112)", "about": "Part of a survey of atoms and small clusters of C, B, Si and P, some with N or O, which a precursor or co-reactant might leave in the thermal atomic layer deposition of WSi2 on itself. The slab was cut from the crystal at rev-vdW-DF2's lattice (a = 3.226, c = 7.858 Å), and is 8.4 Å thick, with its lowest 57% of atoms held and Si outermost. In rev-vdW-DF2 it had the lowest surface energy of 19 endings of 9 low-index faces that aren't polar, each in its smallest cell, at chemical potentials midway between those of the film's equilibria with its two neighbouring solids. In rev-vdW-DF2's tests of this slab with Cl, CO and an adatom, a finer k-mesh than the energies' moved an energy of adsorption by up to 0.005 eV (0.3%), a wider cell (where the site was the same) by 0.04 eV (2.4%), and more held layers by 0.09 eV (5.5%), where the percentages are of those energies' mean size. Its outer atoms shift off their symmetric places, in patterns that lie within 0.02 eV a cell of one another. The film is taken to be this form of the crystal, though it may grow in another, or be amorphous.", "method": "Plane-wave PAW DFT. rev-vdW-DF2 made the structures and vibrations, from starts that learned potentials proposed, and r²SCAN+rVV10, optB88-vdW and RPBE are single points on those structures. optB88-vdW is close kin to rev-vdW-DF2, so their agreement shows little, and RPBE has no dispersion, so it binds large fragments too weakly. A star marks what is adsorbed. Each fragment is alone in its cell on a clean face, where a film that grows is crowded and rough. Energies are electronic, with no zero-point energy unless they say so. The slab is W24Si60, with its lowest 48 atoms held, in a cell of 1.24 nm² by 25 Å, with a dipole correction. Its k-mesh is 2×2 shifted for structures and 3×3 for energies, which are extrapolated from a Gaussian smearing of 0.2 eV. Each energy had a search for lower electronic states. rev-vdW-DF2's also tested for a magnet, and the other methods have spin only where it found one. Free molecules and solids were relaxed in rev-vdW-DF2 too, in cells and meshes of their own, and each method has one cutoff for them and the slab. Atoms count as bonded within 1.22 times the sum of their covalent radii plus 0.1 Å, and hollows of different stacking aren't told apart. Wavenumbers are with the slab held still, so by the reduced mass the stretch of a bond to one of its atoms is too low, by up to about half where that atom is much the lighter.", "search": "The learned potential PET-MAD relaxed 112 starts, which were made by docking it at random sites. It then tried 64 changes to the lowest. Another learned potential relaxed 144 more starts. DFT relaxed 5 of the proposed structures.", "known_errors": ["Against 9 binding energies of H, O and small molecules on Ru, Rh and Ir, derived from measurements, the mean absolute error was 0.33 eV (29% of the mean size) in rev-vdW-DF2, 0.49 (43%) in r²SCAN+rVV10, 0.33 (29%) in optB88-vdW and 0.29 (25%) in RPBE. In rev-vdW-DF2, all of them were too strong. RPBE's error is mostly that of NH₃ and two alkanes, which it binds too weakly or not at all. In rev-vdW-DF2, 7 differences between them of over 0.2 eV (0.61 on average) were 25% off, and 100% had the right sign. So rev-vdW-DF2 missed our pass mark (0.2 eV and 25%, with differences under 50% off and 85% right in sign). Trends between faces are barely tested. No measured case had a halogen, a precursor or a large ligand, or was on Mo or a compound.", "No measured case had B, Si, P, a bare cluster or a C–C scission, and the error in an energy of formation grows with each atom.", "A random 75 early fragments were searched again, about three times as hard and from another seed. In rev-vdW-DF2 that found a state over 0.1 eV lower (3% of a mean formation energy) in 6 of them, by at most 0.8 eV. The larger ones among them had had about 50 to 65 starts on PET-MAD, where later ones have 112."], "first_starts_that_became_something_else_on_PET-MAD": {"SiO* + O*": 3}, "formation_energy_eV": {"reaction": "2 H2O(g) + SiH4(g) → OSiO* + 4 H2(g)", "rev-vdW-DF2": -2.75, "r²SCAN+rVV10": -2.91, "optB88-vdW": -2.84, "RPBE": -1.96, "range": "0.95 eV, 36% of their mean size (0.16 eV without RPBE)", "signs": "agree"}, "in_rev-vdW-DF2": {"bonded": "O to 1 Si (×2); Si to 3 Si and 1 W", "bonds_to_the_slab_Å": {"O1–Si(s)": [1.77], "Si2–W(s)": [2.38], "Si2–Si(s)": [2.49, 2.53, 2.56], "O3–Si(s)": [1.78]}, "own_bonds_Å": {"O1–Si2": 1.67, "Si2–O3": 1.65}, "bader_charge_e": -1.38, "bader_charges_e": {"O1": -1.59, "Si2": 1.82, "O3": -1.61}, "work_function_eV": {"clean": 4.63, "with_it": 4.83}, "d_band_centre_of_the_bonded_atoms_when_clean_eV": -0.31, "largest_move_of_a_slab_atom_Å": 0.66, "poses_and_their_eV_above_it_on_the_structures_mesh": [["O to 1 Si (×2); Si to 3 Si and 1 W", 0.0], ["O to 1 Si (×2); Si to 2 Si and 1 W", 0.02], ["O to 1 Si (×2)", 0.04], ["O to 1 Si (×2); Si to 2 Si and 1 W", 0.37], ["O to 1 Si (×2); Si to 4 Si and 1 W", 0.42]], "structure_Å": "O1 0.00 0.00 1.68; Si2 1.17 1.00 1.02; O3 2.53 1.64 1.70; Si(s) -0.41 -0.70 0.10; W(s) 1.40 0.45 -1.28; Si(s) 0.46 2.95 -0.43; Si(s) 3.43 1.84 0.19"}, "doubts": ["Some of these results are doubtful; see the notes after them."], "notes_on_the_results": {"doubts": ["It moves distant atoms of the slab by up to 0.51 Å, so its energy may include a change of the face itself."]}, "run_times": ["a search for a fragment's poses with the learned potential PET-MAD (87 atoms): 715 s on 16 vCPUs (Intel Xeon).", "relaxations with a learned potential, and not DFT (87 atoms): 15 s on one shared H100.", "rev-vdW-DF2 relaxation of a slab, 6 runs (84 to 87 atoms): 26 to 198 s each on 16 vCPUs (AMD EPYC, Intel Xeon).", "rev-vdW-DF2 single point on a slab, with a search for lower electronic states, 4 runs (84 to 87 atoms): 16 to 277 s each on 16 vCPUs (AMD EPYC, Intel Xeon).", "r²SCAN+rVV10 single point on a slab, with a search for lower electronic states, 2 runs (84 to 87 atoms): 82 to 372 s each on 16 vCPUs (AMD EPYC, Intel Xeon).", "optB88-vdW single point on a slab, with a search for lower electronic states, 2 runs (84 to 87 atoms): 29 to 31 s each on 16 vCPUs (AMD EPYC).", "RPBE single point on a slab, with a search for lower electronic states, 2 runs (84 to 87 atoms): 19 to 53 s each on 16 vCPUs (AMD EPYC, Intel Xeon).", "rev-vdW-DF2 force constants of an adsorbate by finite differences in the DFT code (87 atoms): 193 s on 16 vCPUs (AMD EPYC)."]}